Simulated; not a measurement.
{"formula": "BaMg4Ag2Au", "space_group": "R-3m", "property": "Mössbauer parameters", "of": {"nucleus": "197Au"}, "method": {"name": "r²SCAN", "program": "dft", "known_error": "Those of linear gold(I) were 11 to 38% too small, and those of square-planar gold(III) up to 1.9 mm/s off, most of all where the measured one is near zero. These runs use the DFT code's usual PAW data, as the ground state did."}, "notes": ["The hyperfine field rests on the calculated magnetic order, leaves out its orbital and dipolar parts, which can be as large, and isn't given as a value. It has hardly been tested at this nucleus, and may be several times off.", "Spin–orbit coupling is left out, which can move the gradients at and beside Au. In our tests it moved some heavy elements' by next to nothing, and Bi's in Bi₂Se₃ by over half.", "The gradients are those of the magnetic state, whose order, uneven filling of the orbitals or slight distortion can give a site a gradient or an asymmetry that the structure's symmetry forbids.", "The line was fitted to shifts from −1.47 to +2.45 mm/s, so one outside that range may be further off."], "caution": "The crystal's structure or ground state is in some doubt; see the notes after the results.", "structure": {"cell": {"a": 4.681, "c": 31.014}, "sites": [["Ba", "3a", 0, 0, 0], ["Mg", "6c", 0, 0, 0.1389], ["Mg", "6c", 0, 0, 0.4147], ["Ag", "6c", 0, 0, 0.2395], ["Au", "3b", 0, 0, 0.5]], "relaxed_in": "r²SCAN", "starting_structure": "a calculated one from the Alexandria database"}, "values": {"sites": {"Au": {"isomer_shift_mm_per_s": null, "quadrupole_splitting_mm_per_s": 0.83, "Vzz_1e21_V_per_m2": 7.8, "asymmetry": 0, "Vzz_axis": "along c (towards a neighbouring Mg)", "contact_hyperfine_field_T": null}}}, "ground_state": {"method": "r²SCAN", "program": "dft", "energy_above_hull_meV_per_atom": 99, "magnetic_order": "ferromagnetic", "kind_of_order_is_decided_in_this_method": false}, "notes_on_the_results": {"notes": ["The parameters are for atoms at rest. Velocities are for the γ ray of 77.3 keV. The splitting has the sign of eQVzz, for the ground level's tabulated quadrupole moment Q of +547 mb (Stone, IAEA, INDC(NDS)-0833, 2021).", "At Au the isomer shift comes out as +5.73 mm/s.", "At Au the calculation gives a contact hyperfine field of −3.4 T, counted as positive along the crystal's net spin moment.", "By Löwdin's projections in the DFT code, Au's d orbitals hold 9.84 electrons, and dxy + dx²−y² − (dxz + dyz)/2 − dz² is 0.00, with z along the axis of Vzz. These counts move charge from anions to cations, so they compare only between sites with like neighbours, and to about 0.03 electron. A positive imbalance makes Vzz more positive, but uneven p orbitals, which aren't counted, often outweigh it.", "The isomer shift is against a source in Pt, from the density at the nucleus by a straight line that is fitted to the measured shifts of 12 sites. It misses those by nearly a fifth of their range, so the shift isn't given as a value.", "The remaining notes are on the crystal's structure and ground state.", "The magnetic order is undecided, since no order with opposed spins was tried. DFT often gives a metal weak moments that the real one lacks, so this one's may not be real."]}, "run_times": {"this_property": ["r²SCAN single point with electric field gradients (8 atoms, 2,700 k-points, spin-polarised): 1.9 min on 16 vCPUs (Intel Xeon).", "r²SCAN single point with electric field gradients on a coarser k-mesh as a check (8 atoms, 968 k-points, spin-polarised): 2.1 min on 4 vCPUs (Intel Xeon).", "r²SCAN single point, 2 runs (8 atoms, 578 k-points, spin-polarised): 32 to 57 s each on 16 vCPUs (AMD EPYC).", "Together these used 63 vCPU-minutes."]}}